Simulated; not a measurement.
{"property": "adsorption energy", "adsorbate": "TiCl4", "adsorbate_name": "titanium tetrachloride", "adsorbate_formula": "Cl4Ti", "surface": "bare rutile TiO₂(110)", "series": ["Adsorption of compounds of Ti on bare rutile TiO₂(110), changing the ligands", "Adsorption of the compounds MCl4 on bare rutile TiO₂(110), changing the central atom M", "Adsorption of TiCl4 on the bare (110) faces of rutile oxides, changing the metal", "Adsorption of TiCl4 on bare TiO₂ and SrTiO₃, changing the form and face", "Adsorption of TiCl4 on rutile TiO₂(110), changing how the surface is ended"], "definition": "The energy of the slab with one adsorbate, less those of the relaxed clean slab and the free adsorbate, so that a negative one means binding. It has no zero-point, thermal or spin–orbit term.", "method": "Plane-wave PAW DFT, with a dipole correction and Gaussian smearing of 0.01 eV, extrapolated to none. r²SCAN+rVV10 relaxed the slabs at a cutoff of 570 eV with a shifted 2×2 mesh. rev-vdW-DF2, RPBE-D3, HSE06-D3 and ωB97M-V are self-consistent single points on those structures, at 510 eV (570 for ωB97M-V). D3 is the dftd3 library's, with zero damping for RPBE and Becke–Johnson damping for HSE06. The free adsorbate is in a box, at Γ. The DFT code's cutoffs are the middle of a smooth edge, and its single points have its search for lower electronic states. The slab's runs have no spin, and that with the adsorbate was tested for a magnetic state.", "slab": "The slab was cut from the bulk crystal, with 3 trilayers, of which the lowest is held. Its back has split water, which stands in for the crystal below. Its cell has 78 O, 12 H and 36 Ti, and one adsorbate on one side, which is 0.87 per nm².", "search": "The learned potential PET-MAD with D3 and another learned potential proposed poses from 208 starts and 48 further moves. DFT took a few steps in 13 trials, and went on to relax 4. The search was for the whole molecule, and didn't look for its reactions, whose products may lie much lower. Starts were put in contact, so a barrier may lie between the gas and a structure here.", "known_errors": "Against 25 measured energies of small molecules on bare MgO, TiO₂ and ZnO, r²SCAN+rVV10 passed our check. It missed them by 0.12 eV on average (20% of their mean), always binding too strongly, and changes between like cases by 0.08 eV (23%). The other methods' errors in the energies were 9% in rev-vdW-DF2, 17% in RPBE-D3, 24% in HSE06-D3 and 19% in ωB97M-V. None of those adsorbates had Cl or Ti, so this case counts as unchecked. In 76 adsorptions of molecules on silicon and, less often, its oxide and nitride, mostly weak ones, the mean differences from our values corrected to CCSD(T) were 8% (0.05 eV) for r²SCAN+rVV10, 10% for rev-vdW-DF2, 12% for ωB97M-V, 15% for RPBE-D3 and 17% for HSE06-D3. In 70 random cases, two searches that were at least as thorough as this one differed by over 0.05 eV in five (by up to 1.2 eV, or about 50%), and in a sixth only one of them found a minimum with the molecule whole. So a lower structure is missed in a few per cent or more. In 25 cases, 1.3 to 2 times the area moved the energy by 0.02 eV on average (1%), and 0.19 at most. In 27 cases on nine crystalline faces, a slab half as thick again moved it by 0.01 eV on average (1%) and 0.08 at most, but on rutile TiO₂(110) the thickness moved it by up to 0.3 eV (12%).", "notes": ["Binding on this face swings with the number of layers. On the bare slab, split water is bound about 0.1 eV (8%) more strongly than the mean for six and seven layers, and NH₃ within 2% of it. The slab's highest filled level lies in its lower half, about 0.3 eV inside the upper half's gap."], "adsorption_energy_eV": {"r²SCAN+rVV10": -0.77, "rev-vdW-DF2": -0.61, "RPBE-D3": -0.66, "HSE06-D3": -1.02, "ωB97M-V": -0.82}, "agreement": "The 5 functionals agree on the sign. They span 0.41 eV, or 53% of r²SCAN+rVV10's value.", "lower_product_from_another_start": {"about": "So in r²SCAN+rVV10 the whole adsorbate is at best metastable. The barrier to this wasn't calculated and may be high, and other products may lie lower.", "binding": "It is split into Cl2Ti (bonded to the surface's O) and 2 × Cl (bonded to the surface's Ti). Within the adsorbate 2 Ti–Cl bonds opened.", "energy_from_the_same_zero_eV": {"r²SCAN+rVV10": -2.05, "rev-vdW-DF2": -1.72, "RPBE-D3": -1.74, "HSE06-D3": -2.43, "ωB97M-V": -2.22}}, "log10_of_the_desorption_rate_per_s": {"about": "Only an estimate, which takes the binding energy for the barrier. Its prefactor of 1e16 per second is assumed, and could be off by two or three powers of ten. Each 0.1 eV of error in the energy is about another, and r²SCAN+rVV10 mostly binds too strongly, so the true rate is probably higher, and may lie outside the range. A reaction may come first.", "150 °C": {"r²SCAN+rVV10": 7, "range_over_the_functionals": [4, 9]}, "300 °C": {"r²SCAN+rVV10": 9, "range_over_the_functionals": [7, 11]}}, "in_r²SCAN+rVV10": {"geometry": {"about": "A bond here is a distance within 0.4 Å of the sum of two covalent radii, or 0.3 Å with H.", "binding": "2 of its Cl are each bonded to 1 Ti of the surface.", "bonds_to_the_surface": {"adsorbate Cl (which had bonds to 1 Ti) to surface Ti (which had bonds to 5 O)": {"ang": [2.95, 2.95], "bond_index_ICOBI": [0.12, 0.12]}}, "height_of_its_lowest_Cl_over_the_outermost_O_ang": 1.53, "its_most_changed_bonds_free_and_adsorbed_ang": {"Ti–Cl": [[2.172, 2.194], [2.172, 2.151], [2.172, 2.193], [2.172, 2.162]]}, "largest_move_in_the_slab_but_for_H_ang": {"O": 0.04}, "shortest_distance_to_its_periodic_images_ang": 8.11}, "parts_of_the_energy_eV": {"straining_the_slab": 0.04, "straining_the_adsorbate": 0.02, "joining_the_two_in_those_shapes": -0.83}, "rVV10's_term_within_the_whole_eV": -0.43, "bader_charges_e": {"net_on_the_adsorbate's_atoms": 0.04, "at_its_closest_bonds_before_and_after": {"adsorbate Cl (which had bonds to 1 Ti)": [-0.51, -0.53], "surface Ti (which had bonds to 5 O)": [2.33, 2.33]}}, "dipole_of_the_free_adsorbate_debye": 0.0, "shift_of_the_vacuum_level_on_adsorption_eV": -0.57, "vibrations": {"about": "Harmonic and unscaled. The slab is fixed but for atoms bonded to the adsorbate (unless 6.5 or more times as heavy as their partner), so some modes are partly the slab's. The zero-point change is with all of it fixed. The adsorbed list has only modes with over 12% of their kinetic energy on the adsorbate. Modes against the surface are rough, and those under 100 cm⁻¹ aren't listed.", "free_per_cm": [505, 502, 502, 384, 133, 133, 133, 113, 113], "adsorbed_per_cm": [515, 504, 479, 389, 380, 144, 137, 135, 116, 113], "change_of_zero_point_energy_on_adsorption_eV": 0.02}, "structure": {"about": "In Å, from the slab's nearest atom, with z along the outward normal.", "cell_ang": [[10.972, 0.0, 0.0], [3.312, 10.46, 0.0], [0.0, 0.0, 31.0]], "adsorbate": ["Ti -1.54 -0.41 4.05", "Cl -2.80 1.30 4.39", "Cl 0.27 0.15 2.93", "Cl -2.59 -1.98 2.94", "Cl -0.93 -1.22 5.96"], "nearest_atoms_of_the_slab": ["Ti 0.00 0.00 0.00", "Ti -2.38 -1.75 0.00", "O -2.86 -3.62 0.26", "O 1.92 -0.11 0.26", "O 0.48 1.87 0.26", "O -4.31 -1.64 0.27", "O -4.29 0.86 1.40", "O -1.91 2.60 1.40", "O -0.47 -1.86 0.26", "O -1.91 0.11 0.29", "O -0.48 -4.35 1.41", "O 1.90 -2.61 1.41"]}}, "orbital_levels_from_the_vacuum_eV": {"about": "A thin slab's edges differ from a thick crystal's, and may be those of either face. An empty level within 1.2 eV of the vacuum is left out.", "r²SCAN+rVV10": {"clean_slab_over_the_whole_zone": {"highest_filled": -7.53, "lowest_empty": -5.3}, "free_adsorbate": {"highest_filled": -8.6, "lowest_empty": -4.53}, "clean_slab_on_the_mesh": {"highest_filled": -7.59, "lowest_empty": -5.22}, "with_the_adsorbate_on_the_mesh": {"highest_filled": -7.02, "lowest_empty": -4.87, "shares_of_those_on_the_adsorbate": [0.0, 0.94]}}, "HSE06": {"clean_slab_over_the_whole_zone": {"highest_filled": -8.26, "lowest_empty": -4.88}, "free_adsorbate": {"highest_filled": -9.23, "lowest_empty": -4.11}, "clean_slab_on_the_mesh": {"highest_filled": -8.33, "lowest_empty": -4.82}, "with_the_adsorbate_on_the_mesh": {"highest_filled": -7.76, "lowest_empty": -4.44, "shares_of_those_on_the_adsorbate": [0.0, 0.93]}}}, "runs_below": "They are those on the slab with its adsorbate, and any that ran out of memory. The references' had like inputs, and are left out with their warnings. The first steps were stopped after six on purpose, which the DFT code can call a failure.", "run_times": ["relaxations with a learned potential, and not DFT (131 atoms): 32 s on one shared H100.", "search for poses with the learned potential PET-MAD-S 1.6.0 and D3 (131 atoms): 1,366 s on 16 vCPUs (AMD EPYC).", "r²SCAN+rVV10 first steps from several poses in the DFT code, 4 runs (131 atoms): 210 to 1,026 s each on 8 vCPUs (AMD EPYC).", "r²SCAN+rVV10 relaxation, 4 runs (131 atoms): 279 to 588 s each on 8 vCPUs (AMD EPYC).", "r²SCAN+rVV10 forces at displaced structures, for vibrations, in the DFT code (131 atoms): 3,675 s on 8 vCPUs (AMD EPYC).", "r²SCAN+rVV10 single point, 2 runs (131 atoms): 374 to 490 s each on 16 vCPUs (AMD EPYC).", "rev-vdW-DF2 and RPBE single points, 2 runs (131 atoms): 87 to 141 s each on 8 vCPUs (AMD EPYC).", "HSE06 single point, 2 runs (131 atoms): 32 to 34 s each on one H200.", "ωB97M-V single point, 2 runs (131 atoms): 67 to 69 s each on one H200."]}